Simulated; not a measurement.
{"material": "amorphous Ge₃₃Sb₁₉Te₄₈", "family": "selector and phase-change alloys", "design": {"base": "Te", "second": "Ge", "second_percent": 33, "third": "Sb", "third_percent": 19, "fourth": null, "fourth_percent": 0}, "nominal_atomic_percent": {"Ge": 33.0, "Sb": 19.0, "Te": 48.0}, "method": "A learned potential (a NEP) cooled 6 melts of about 100 atoms (starting temperature 1200 K) at 0.7 to 2.1 K/ps, under 0.3 GPa, and another, PET-MAD, annealed them. r²SCAN+rVV10 then relaxed each glass's atoms and volume at 0 K. The melts were cooled under a load, which was chosen to bring six trial glasses near their measured densities. So fast a quench leaves more disorder than a real glass has, and the composition may really crystallise or unmix. The cells were relaxed in r²SCAN+rVV10 at one k-point, without spin, first by VASP and then more tightly by our DFT code, which moved a cell's atoms by up to 0.17 Å. The density, the neighbours, the spectrum and HSE06's levels are our DFT code's, of the cells as it left them. The moduli, the formation energy and any dielectric constant are VASP's, of the cells as VASP had left them. A cell counts as relaxed if no force is over 0.15 eV/Å. A learned potential proposes how the ions follow a strain or a field, and directions in which it slides are pinned. That can leave one cell's modulus a fifth too high. The moduli are Voigt's averages, an upper bound. Neighbours are counted within 0.4 Å of the sum of their covalent radii but not across four-membered rings, and their means are over the atoms. The mean bond length averages each kind of bond's median. The formation energy is from the elements' crystals and molecules, whose runs had their own cutoff and k-meshes, with no correction. The electrons' responses are plain r²SCAN's. The spectrum is our DFT code's, of independent electrons on a 2×2×2 mesh, with the empty bands raised by HSE06's shift. Tauc's line is fitted where α is 100,000 to 400,000 per cm. The index is at 1550 nm, from that spectrum alone. The index leaves out the defects' absorption, below the Tauc gap or under 0.25 eV in r²SCAN. A nearly gapless cell's index can be a fifth from the others'. In plain r²SCAN the mean gap of the cells is 0.49 eV at Γ, but 0.29 eV on the spectrum's mesh, so a gap at Γ can overstate a cell's band gap.", "check_against_measurements": {"summary": "Against measurements on chalcogenide films and glasses, this method's mean error, and its root-mean-square error in a change, were: density 3% low and 4% (32 cases, and 1 with no value); Young's modulus 14% low and 20% (32 cases); index 7% high and 11% (18 cases); dielectric constant κ 4% high and 24% (8 cases, and 2 with no value); Tauc gap 22% low and 29% (27 cases). Over amorphous materials of all sorts, they were 1% high and 2% for 50 bond lengths, and 1% high and 13% for 53 coordination numbers. Between like materials the Tauc gap did no better than predicting no change. There were too few cases to judge dielectric constant κ. No formation energy or thermal conductivity was compared. The check didn't have our DFT code's relaxation, spectra and levels, so the errors with those are untested.", "properties": {"density": {"bar": "met", "least_change_taken_as_resolved": "10%"}, "Young's modulus": {"bar": "missed, with an error in a change of 20%, against a bar of 13% and 44% for predicting no change", "least_change_taken_as_resolved": "22%"}, "refractive index": {"bar": "missed, with an error in a change of 11%, against a bar of 3.5% and 22% for predicting no change", "least_change_taken_as_resolved": "13%"}, "mean bond length": {"bar": "missed, with an error in a change of 2.7% among films, against a bar of 2% and 22% for predicting no change", "least_change_taken_as_resolved": "4%"}, "mean coordination number": {"bar": "missed, with an error in a change of 13% (15% among films), against a bar of 10% and 69% for predicting no change", "least_change_taken_as_resolved": "17%"}}, "failed": {"Tauc gap, between like materials": "an error in a change of 29%, against a bar of 9% and 24% for predicting no change"}}, "density_g_per_cm3": {"mean": 5.703, "standard_error": 0.044, "cells": 6}, "youngs_modulus_gpa": null, "refractive_index": {"mean": 5.173, "standard_error": 0.137, "cells": 6}, "static_dielectric_constant": null, "tauc_gap_ev": {"mean": 0.466, "standard_error": 0.018, "cells": 6}, "mean_coordination": {"mean": 2.943, "standard_error": 0.034, "cells": 6}, "mean_bond_length_angstrom": {"mean": 2.761, "standard_error": 0.01, "cells": 6}, "formation_energy_ev_per_atom": {"mean": 0.058, "standard_error": 0.003, "cells": 6}, "reuss_lower_bound_on_youngs_modulus_gpa": null, "neighbours": {"Ge": {"Ge": {"number": 0.667, "median_distance_angstrom": 2.542}, "Sb": {"number": 0.394, "median_distance_angstrom": 2.728}, "Te": {"number": 2.449, "median_distance_angstrom": 2.726}}, "Sb": {"Ge": {"number": 0.684, "median_distance_angstrom": 2.728}, "Sb": {"number": 0.702, "median_distance_angstrom": 2.921}, "Te": {"number": 1.868, "median_distance_angstrom": 2.892}}, "Te": {"Ge": {"number": 1.684, "median_distance_angstrom": 2.726}, "Sb": {"number": 0.74, "median_distance_angstrom": 2.892}}}, "spectrum": {"note": "Near and below the gap it includes the defect states that so fast a quench leaves. There one cell's transition can dominate, and so coarse a mesh can exaggerate it. Points that those lowest transitions dominate are left out.", "photon_energy_ev": [1.0, 1.5, 2.0, 2.5, 3.0, 3.5], "epsilon_2": [11.064, 17.286, 19.731, 20.348, 19.475, 17.156]}, "each_cells_hse06_gap_between_levels_at_gamma_ev": [0.713, 0.715, 0.628, 0.781, 0.841, 0.556], "hse06_shift_of_the_spectrum_ev": 0.242, "each_cells_refractive_index": [5.28, 4.817, 5.661, 5.033, 5.383, 4.822], "notes_on_the_results": {"why_null": "Values of youngs_modulus_gpa, reuss_lower_bound_on_youngs_modulus_gpa and static_dielectric_constant that aren't known to be sound are left out.", "remarks": ["3 of the 6 melts showed Bragg peaks at first, and ended amorphous only when cooled again, faster.", "Cell 1 gave no response to a field. The electrons didn't reach self-consistency.", "Cell 3 gave no response to a field. As VASP had left it, its gap in r²SCAN is under 0.25 eV on the spectrum's finer mesh, which is too narrow for a finite field, and its response is left out.", "HSE06's highest filled and lowest empty levels at Γ may be a defect's.", "HSE06's shift is how much further apart it puts the six levels on each side of the gap, on average, than r²SCAN does.", "Tauc's line is fitted to the cells' mean r²SCAN spectrum of independent electrons, raised by HSE06's shift, where α is 100,000 to 400,000 cm⁻¹.", "The cells that have a spectrum have a mean density of 5.703 g/cm³.", "These cells' mean spectrum absorbs at the index's wavelength (α is about 60,000 cm⁻¹), so that figure is the real part."]}, "run_times": ["melt and quench on a learned NEP in LAMMPS, and an anneal on PET-MAD-S 1.6, 6 runs (96 to 104 atoms): 903 to 1,250 s each on 4 vCPUs (AMD EPYC, Intel Xeon).", "r²SCAN+rVV10 relaxation in our DFT code, 6 runs (96 to 104 atoms): 77 to 107 s each on 8 vCPUs (AMD EPYC).", "r²SCAN optical spectrum and HSE06 levels in our DFT code, 6 runs (96 to 104 atoms): 109 to 157 s each on 16 vCPUs (AMD EPYC)."]}